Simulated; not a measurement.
{"formula": "HfCo2Cu", "space_group": "P4/mmm", "property": "Bader charges", "method": {"name": "r²SCAN, with Bader's analysis of the density", "program": "our DFT code", "known_error": "In our tests on over 100 crystals, our DFT code's and VASP's mean charges of an element differed by 0.01 e in the median, and by about 0.3 e at most, in perchlorates, where our DFT code's match a calculation with all the electrons."}, "notes": ["A Bader charge is not an oxidation state: in a salt it's usually smaller, and in an alloy it also counts how the atoms share the space.", "Our own script averages the atoms' charges, and gives any maximum of the density on a bond between two like atoms of a non-metal or metalloid to those atoms.", "Electrons between the atoms, as in an electride, count as an atom's unless the density has a maximum there.", "The values leave out spin–orbit coupling.", "The remaining notes are on the crystal's structure and ground state.", "r²SCAN puts the magnetic metals Cr, Fe and Co too low in energy beside many of their compounds, so one that has been made can seem unstable, most of all where that element is among its competing phases.", "r²SCAN can give a metal moments that are too large, or that the real one lacks, and can choose the wrong order."], "values": {"mean_charges_e": {"Hf": 1.52, "Co": -0.53, "Cu": -0.46}, "mean_basin_volumes_Å3": {"Hf": 12.1, "Co": 13.1, "Cu": 12.9}}, "structure": {"cell": {"a": 3.824, "c": 3.508}, "sites": [["Hf", "1a", 0, 0, 0], ["Co", "2e", 0, 0.5, 0.5], ["Cu", "1c", 0.5, 0.5, 0]], "relaxed_in": "r²SCAN", "starting_structure": "a calculated one from the Alexandria database"}, "ground_state": {"method": "r²SCAN", "program": "our DFT code", "energy_above_hull_meV_per_atom": 159, "magnetic_order": "ferromagnetic"}, "run_times": {"this_property": ["Our DFT code, r²SCAN single point with Bader charges (4 atoms, 4,056 k-points, spin-polarised): 2.8 min on 4 vCPUs (Intel Xeon)."]}}